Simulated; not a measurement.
{"formula": "Cs2S2O6", "space_group": "P6_3mc", "property": "surface energy and band edges", "of": {"face": "(1 0 -1 1)", "terminations": ["half a plane of Cs, with Cs at 0.36 Å and O at 0.50 Å beneath it as cut", "half a plane of Cs, with CsO2 at 0.49 Å beneath it as cut"]}, "method": {"name": "r²SCAN on a slab", "program": "dft"}, "notes": ["The cut leaves half of one plane on each side, and a face that ends in a whole plane can have very different values.", "The cut breaks 20.1 Cs–O (3.16 to 3.80 Å) bonds per nm², for the two new faces together.", "The slab's two sides differ, so its energy and stress are their means, and any pair of numbers is in the order of the terminations.", "The slab is bare and stoichiometric. A learned potential (PET-OMat) chose its cut.", "The remaining notes are on the crystal's structure and ground state.", "The gap in r²SCAN is typically 20 to 30% too narrow, by our tests."], "caution": "Some of these results are doubtful; see the notes after them.", "structure": {"cell": {"a": 6.349, "c": 11.672}, "sites": [["Cs", "2a", 0, 0, 0], ["Cs", "2b", "1/3", "2/3", 0.2395], ["S", "2b", "1/3", "2/3", 0.7207], ["S", "2b", "1/3", "2/3", 0.9053], ["O", "6c", 0.2044, 0.7956, 0.6909], ["O", "6c", 0.4619, 0.5381, 0.9376]], "relaxed_in": "r²SCAN", "starting_structure": "a measured one from the Crystallography Open Database", "slab": {"atoms": 200, "thickness_A": 24.9, "surface_cell": {"a": 12.7, "b": 13.29, "gamma": 76.2}}}, "values": {"mean_surface_energy_J_per_m2": null, "ionisation_energy_eV": null, "electron_affinity_eV": null}, "ground_state": {"method": "r²SCAN", "program": "dft", "energy_above_hull_meV_per_atom": 18, "magnetic_order": "none"}, "notes_on_the_results": {"notes": ["Those differ slightly, which adds to the error of any difference between the runs, and can by itself fail a check.", "As cut, the slab has an electric field inside, from a polar cut or from charge that passes between its sides, and it wasn't relaxed. Another termination of this face needn't have one. Such a field tilts a slab's levels, and makes its energy depend on its thickness. So its figures are unreliable, and none is given as a value."], "on_the_method": {"known_error": "None applies, since it gives no value."}}, "run_times": {"this_property": ["The learned potential PET-OMat, first guess at the structure, which DFT may not use (20 atoms): 15 s on 4 vCPUs (AMD EPYC).", "The learned potential PET-OMat, screening and relaxations of candidate slabs, 5 runs (at most 128 atoms): from 1.8 min (1 face) to 15 min (12 faces) on 16 vCPUs (AMD EPYC), summing to 32 min.", "r²SCAN relaxation in a fixed cell, 6 runs (cell with vacuum): from 37 s (40 atoms, 6 k-points, 7 steps) to 1.8 min (120 atoms, 4 k-points, 6 steps) on 16 vCPUs (AMD EPYC), summing to 5.8 min.", "r²SCAN single point, 22 runs: from 10 s (40 atoms, 24 k-points) to 10 min (200 atoms, 20 k-points, cell with vacuum) on 16 vCPUs (AMD EPYC), summing to 44 min.", "r²SCAN single point, 8 runs: from 8 s (20 atoms, 48 k-points) to 59 s (40 atoms, 20 k-points) on 4 vCPUs, summing to 3.5 min.", "r²SCAN single point (200 atoms, 25 k-points, cell with vacuum): 8.9 min on 32 vCPUs (AMD EPYC).", "r²SCAN single point with band energies, 3 runs (cell with vacuum): from 55 s (60 atoms, 8 k-points, bands at 14 k-points) to 2.8 min (120 atoms, 4 k-points, bands at 12 k-points) on 16 vCPUs (AMD EPYC), summing to 4.8 min.", "r²SCAN single point with band energies, 2 runs (20 atoms, bands at 1 k-point): 10 s (18 k-points) and 10 s (32 k-points) on 4 vCPUs (AMD EPYC).", "HSE06 single point (20 atoms, 18 k-points): 11 s on 16 vCPUs (AMD EPYC).", "HSE06 single point, 3 runs (4 k-points, cell with vacuum): from 40 s (40 atoms) to 4.0 min (80 atoms) on 16 vCPUs (AMD EPYC), summing to 5.5 min.", "r²SCAN single point (40 atoms, 16 k-points, cell with vacuum): 1.7 min on 4 vCPUs (Intel Xeon).", "r²SCAN single point (40 atoms, 81 k-points, cell with vacuum): 53 s on 16 vCPUs (AMD EPYC).", "Together these used 30 vCPU-hours.", "These runs were for 9 cuts of its faces together."]}}